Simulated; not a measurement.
{"formula": "La4Ti2O4Se5", "space_group": "Cmc2_1", "property": "magnetic ground state among collinear orders", "method": {"name": "r²SCAN", "program": "dft", "known_error": "On insulators without a U in our tests, it told rightly whether a magnet has a net moment or is an antiferromagnet in 124 of 135, missed measured ordered moments by 0.4 μB on average, and gave an order to 9 of 22 that really have none. Its competing phases and elements may have used any of our builds. Put on one zero, their energies agreed within 0.13 meV per atom in nine of ten, but about one magnetic run in fifty ended in another state."}, "notes": ["The moments are spins alone, and a site's is that within a sphere whose radius is about 0.4 of its atom's shortest bond.", "A label such as Ti1 counts that element's sites, in the structure's order."], "caution": "Some of these results are doubtful; see the notes after them.", "structure": {"cell": {"a": 3.995, "b": 33.167, "c": 18.722}, "sites": [["La", "4a", 0, 0.043, -0.0022], ["La", "4a", 0, 0.0659, 0.3685], ["La", "4a", 0, 0.0654, 0.6288], ["La", "4a", 0, 0.1837, 0.5], ["La", "4a", 0, 0.2408, 0.1102], ["La", "4a", 0, 0.2433, 0.8855], ["La", "4a", 0, 0.3969, 0.2936], ["La", "4a", 0, 0.3959, 0.7023], ["Ti", "4a", 0, 0.1706, 0.3124], ["Ti", "4a", 0, 0.1714, 0.6868], ["Ti", "4a", 0, 0.3687, 0.5045], ["Ti", "4a", 0, 0.5009, 0.2478], ["O", "4a", 0, 0.1165, 0.271], ["O", "4a", 0, 0.1165, 0.7278], ["O", "4a", 0, 0.2148, 0.3789], ["O", "4a", 0, 0.2157, 0.6212], ["O", "4a", 0, 0.2799, 0.9997], ["O", "4a", 0, 0.425, 0.5171], ["O", "4a", 0, 0.4495, 0.198], ["O", "4a", 0, 0.4487, 0.7986], ["Se", "4a", 0, 0.0282, 0.1623], ["Se", "4a", 0, 0.0266, 0.8341], ["Se", "4a", 0, 0.1283, 0.9108], ["Se", "4a", 0, 0.1407, 0.0972], ["Se", "4a", 0, 0.2914, 0.4954], ["Se", "4a", 0, 0.3022, 0.2677], ["Se", "4a", 0, 0.3007, 0.735], ["Se", "4a", 0, 0.3642, 0.1006], ["Se", "4a", 0, 0.3643, 0.8994], ["Se", "4a", 0, 0.4673, 0.9986]], "relaxed_in": "r²SCAN", "starting_structure": "a calculated one from the Materials Project"}, "values": {"magnetic_order": "antiferromagnetic", "kind_of_order_is_decided_in_this_method": true, "net_moment_μB_per_formula_unit": 0.0, "site_moments_μB": {"Ti1": [0.58, -0.58], "Ti2": [0.58, -0.58], "Ti3": [0.55, -0.55], "Ti4": [0.59, -0.59]}, "list_of_orders": [{"order": "the ground state's order (spins opposed in all of the Ti1–Ti1 pairs at 4.02 Å, none of the Ti3–Ti4 pairs at 6.28 Å, all at 6.48 Å and none of the Ti2–Ti3 pairs at 7.37 Å)", "energy_meV_per_magnetic_atom": -10.7}, {"order": "spins opposed in all of the Ti1–Ti1 pairs at 4.02 Å, none of the Ti3–Ti4 pairs at 6.28 Å, all at 6.48 Å and all of the Ti2–Ti3 pairs at 7.37 Å", "energy_meV_per_magnetic_atom": -10.7}, {"order": "spins opposed in all of the Ti1–Ti1 pairs at 4.02 Å, all of the Ti3–Ti4 pairs at 6.28 Å, none at 6.48 Å and none of the Ti2–Ti3 pairs at 7.37 Å", "energy_meV_per_magnetic_atom": -10.6}, {"order": "parallel spins", "energy_meV_per_magnetic_atom": 0}]}, "ground_state": {"method": "r²SCAN", "program": "dft", "energy_above_hull_meV_per_atom": 0}, "notes_on_the_results": {"notes": ["By their coarse meshes of k-points, the list's energies can be several meV off.", "Spins are opposed in all of the Ti1–Ti1 pairs at 4.00 Å and in all of the Ti2–Ti2 pairs at 4.00 Å.", "This is the lowest state found from 59 collinear starts. The list's distances and energies, per Ti, are from rougher runs with fewer k-points, on the structure relaxed from parallel spins. With the two compared states relaxed and with the full k-points, this state lies 13.4 meV per Ti below parallel spins. The list leaves out further states, from −10.6 up.", "Without a U, the gap in r²SCAN of a compound with moments on an open d shell can be several times too narrow."]}}